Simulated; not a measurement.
{"formula": "LuFe2", "space_group": "P6_3/mmc", "property": "electric field gradients and quadrupole couplings", "method": {"name": "r²SCAN", "program": "dft", "known_error": "In our tests on 74 crystals, none a known magnet or with a U, 83 quadrupole couplings lay typically 10% from the measured ones, but small ones can be far off, and in four salts with nearly degenerate d orbitals Fe's Mössbauer splittings were mostly 1.6 to 3 times too large."}, "notes": ["The gradients are for atoms at rest. Vzz is the tensor's principal value of largest size. A coupling is the size of eQVzz/h, for the isotope's tabulated quadrupole moment Q (Stone, IAEA, INDC(NDS)-0833, 2021). A site's number counts its element's sites in the structure's order.", "Spin–orbit coupling is left out, which can move the gradients at and beside Lu. In our tests it moved some heavy elements' by next to nothing, and Bi's in Bi₂Se₃ by over half.", "The gradients are those of the magnetic state, whose order, uneven filling of the orbitals or slight distortion can give a site a gradient or an asymmetry that the structure's symmetry forbids. Where it makes a site's atoms differ, the largest is given. An NQR line leaves out the hyperfine field of that order, which would split it.", "The remaining notes are on the crystal's structure and ground state.", "r²SCAN puts the magnetic metals Cr, Fe and Co too low in energy beside many of their compounds, so one that has been made can seem unstable, most of all where that element is among its competing phases.", "r²SCAN can give a metal moments that are too large, or that the real one lacks, and can choose the wrong order."], "caution": "Some of these results are doubtful; see the notes after them.", "structure": {"cell": {"a": 5.119, "c": 8.338}, "sites": [["Lu", "4f", "1/3", "2/3", 0.0631], ["Fe", "2a", 0, 0, 0], ["Fe", "6h", 0.8359, 0.6718, 0.25]], "relaxed_in": "r²SCAN", "starting_structure": "a calculated one from the Materials Project"}, "values": {"sites": {"Lu": {"Vzz_1e21_V_per_m2": -1.34, "asymmetry": 0.0, "Vzz_axis": "along c (towards a neighbouring Lu)", "isotope": "175Lu", "quadrupole_coupling_size_MHz": 113, "highest_NQR_line_MHz": 24.3}, "Fe1": {"Vzz_1e21_V_per_m2": -4.37, "asymmetry": 0.0}, "Fe2": {"Vzz_1e21_V_per_m2": -4.52, "asymmetry": 0.1}}}, "ground_state": {"method": "r²SCAN", "program": "dft", "energy_above_hull_meV_per_atom": 20, "magnetic_order": "ferromagnetic"}, "notes_on_the_results": {"notes": ["At Fe1 and Fe2, a coarser mesh of k-points may change the gradient by up to a quarter, or by 0.04 × 10²¹ V/m² where it is small.", "The remaining notes are on the crystal's structure and ground state.", "Another structure of this formula, one from the Materials Project in space group Fd-3m, lies 15 meV per atom below the crystal."]}, "run_times": {"this_property": ["r²SCAN single point with electric field gradients, 2 runs (12 atoms, spin-polarised): 35 s (600 k-points) and 63 s (1,176 k-points) on 16 vCPUs (AMD EPYC)."]}}